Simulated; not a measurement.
{"formula": "CaFe2O4", "space_group": "Fd-3m", "property": "effective masses", "method": {"name": "r²SCAN+U without spin–orbit coupling or phonons, as the bare bands' conductivity masses, averaged over each edge's carriers at 300 K", "program": "The DFT code and BoltzTraP2 26.3.1"}, "notes": ["The distance to the next band is the least at one k-point, among the states within 0.1 eV of the edge.", "The masses are averaged over magnetic domains.", "The moments are held in their order, which a real crystal may have lost at 300 K. Another order, even of nearly the same energy, can halve or double a heavy mass.", "These masses can depend strongly on the U, and with the same U two codes differed by a quarter in one of our tests. Real carriers in such a crystal may hop as small polarons, which are left out.", "The remaining notes are on the crystal's structure and ground state.", "In our tests on oxides, the gap in r²SCAN with a U missed measured ones by 0.5 eV on average, and was about as often too wide as too narrow.", "r²SCAN+U can choose the wrong magnetic order, or give one to a crystal that really has none."], "caution": "Some of these results are doubtful; see the notes after them.", "values": {"electron_mass_mₑ": 15, "electron_density_of_states_mass_mₑ": 18, "effective_density_of_conduction_states_at_300_K_per_cm3": 2e+21, "distance_to_the_next_conduction_band_of_its_spin_eV": 0.0, "hole_mass_mₑ": 7.4, "hole_density_of_states_mass_mₑ": 12, "effective_density_of_valence_states_at_300_K_per_cm3": 9.9e+20, "distance_to_the_next_valence_band_of_its_spin_eV": 0.0}, "structure": {"origin_choice": 2, "cell": {"a": 8.807}, "sites": [["Ca", "8a", 0.125, 0.125, 0.125], ["Fe", "16d", 0.5, 0.5, 0.5], ["O", "32e", 0.268, 0.268, 0.268]], "relaxed_in": "r²SCAN+U (U = 2.5 eV on Fe)", "starting_structure": "a calculated one from the Alexandria database"}, "ground_state": {"method": "r²SCAN+U", "program": "dft", "energy_above_hull_meV_per_atom": 84, "magnetic_order": "antiferromagnetic"}, "notes_on_the_results": {"notes": ["The magnetic cell is twice as large as the crystal's primitive cell. That folds the bands, so the next band can be the same one, brought from another wavevector.", "The remaining notes are on the crystal's structure and ground state.", "The crystal lies 84 meV per atom above another structure of this formula, one from the Materials Project in space group Pnma.", "In its magnetic order, a distortion strains the crystal by up to 0.8% and shifts atoms by up to 0.01 Å, which is averaged out in the structure that is given."], "on_the_method": {"known_error": "We have no test on magnets or on bands as narrow as its electrons' and holes', whose masses depend strongly on the functional and the U, and whose real carriers often hop as small polarons."}}, "run_times": {"this_property": ["r²SCAN+U single point with band energies, 6 runs (28 atoms, 108 k-points, spin-polarised): from 23 s (bands at 2 k-points) to 4.7 min (bands at 320 k-points) on 16 vCPUs, summing to 14 min.", "BoltzTraP2, band interpolation and Boltzmann transport (28 atoms, 40 bands, 331 irreducible k-points): 8 s on 4 vCPUs (AMD EPYC).", "Together these used 3.6 vCPU-hours."]}}